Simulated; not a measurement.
{"material": "amorphous Y₄₀Al₃₅Hf₂₅ oxide", "family": "amorphous high-κ oxides", "design": {"base": "Y", "second": "Al", "second_percent": 35, "third": "Hf", "third_percent": 25, "fourth": null, "fourth_percent": 0, "nitrogen": 0}, "nominal_atomic_percent": {"Al": 13.33, "Hf": 9.52, "O": 61.9, "Y": 15.24}, "method": "One cell of this glass, which learned potentials quenched from the melt and DFT then relaxed. One cell's values scatter about the glass's. Springs kept the hot anions from pairing. So fast a quench leaves more disorder than a real glass has, and the composition may really crystallise or unmix. VASP then calculated the cells in r²SCAN+rVV10 at one k-point, without spin. A cell counts as relaxed if no force is over 0.15 eV/Å. A learned potential proposes how the ions follow a strain or a field, and directions in which it slides are pinned. That can leave one cell's modulus a fifth too high. The moduli are Voigt's averages, an upper bound. Neighbours are counted within 1.32 times the cation's usual distance to its three nearest anions, and their means are over the cations. The mean bond length averages each kind of bond's median. The formation energy is from the elements' crystals and molecules, whose runs had their own cutoff and k-meshes, with no correction. The electrons' responses are plain r²SCAN's. The spectrum is of independent electrons on a finer mesh, with the empty bands raised by HSE06's shift. Tauc's line is fitted where α is 30,000 to 200,000 per cm, and no gap is given where it ends well below the cells' lowest transitions. The index is at 633 nm, from ε∞ in a finite field, with that spectrum's dispersion.", "check_against_measurements": {"summary": "Against measurements on dense films and bulk glasses of oxides and oxynitrides, this method's mean error, and its root-mean-square error in a change, were: density 1% low and 5% (45 cases); Young's modulus 18% low and 21% (29 cases); index 1% high and 3% (34 cases); dielectric constant κ 3% low and 37% (76 cases); Tauc gap 13% low and 23% (31 cases, and 1 with no value). Over amorphous materials of all sorts, they were 1% high and 2% for 50 bond lengths, and 1% high and 13% for 53 coordination numbers. No formation energy or thermal conductivity was compared.", "properties": {"density": {"bar": "met", "least_change_taken_as_resolved": "12%"}, "Young's modulus": {"bar": "missed, with an error in a change of 21% (23% among films), against a bar of 11% and 64% for predicting no change", "least_change_taken_as_resolved": "26%"}, "refractive index": {"bar": "missed, with an error in a change of 4.1% among films, against a bar of 3.5% and 19% for predicting no change", "least_change_taken_as_resolved": "7%"}, "dielectric constant κ": {"bar": "missed, with an error in a change of 37% (45% among films), against a bar of 15% and 90% for predicting no change", "least_change_taken_as_resolved": "57%"}, "Tauc gap": {"bar": "missed, with an error in a change of 23%, against a bar of 9% and 39% for predicting no change", "least_change_taken_as_resolved": "26%"}, "mean bond length": {"bar": "missed, with an error in a change of 2.7% among films, against a bar of 2% and 22% for predicting no change", "least_change_taken_as_resolved": "4%"}, "mean coordination number": {"bar": "missed, with an error in a change of 13% (15% among films), against a bar of 10% and 69% for predicting no change", "least_change_taken_as_resolved": "17%"}}}, "atoms_in_the_cell": {"Al": 13, "Hf": 9, "O": 60, "Y": 15}, "density_g_per_cm3": 5.733, "youngs_modulus_gpa": 142.627, "mean_coordination": 5.73, "mean_bond_length_angstrom": 2.115, "formation_energy_ev_per_atom": -3.624, "static_dielectric_constant": 15.341, "refractive_index": 1.912, "tauc_gap_ev": 5.686, "bulk_modulus_gpa": 122.316, "shear_modulus_gpa": 54.619, "electronic_dielectric_constant": 3.569, "hse06_gap_between_levels_at_gamma_ev": 5.281, "failures": [], "structure_from_the_learned_potential": {"cubic_cell_side_angstrom": 10.728, "positions_angstrom": {"Al": [[5.385, 8.979, 9.568], [8.677, 9.469, 5.943], [9.958, 9.557, 1.796], [2.474, 5.056, 1.373], [2.971, 6.891, 9.317], [4.071, 5.241, 3.979], [8.483, 1.111, 3.238], [0.595, 10.47, 4.476], [0.96, 5.014, 4.085], [3.176, 9.963, 5.825], [1.675, 7.924, 0.704], [7.848, 1.565, 7.176], [5.247, 4.747, 8.126]], "Hf": [[6.334, 3.816, 5.344], [9.802, 4.359, 6.256], [5.521, 5.689, 0.528], [2.378, 10.276, 8.916], [3.216, 2.597, 10.311], [7.214, 7.335, 3.609], [6.66, 9.578, 1.349], [3.354, 0.109, 1.574], [9.027, 6.857, 1.052]], "O": [[6.856, 6.964, 1.353], [7.053, 2.139, 8.643], [3.461, 6.534, 5.148], [9.475, 5.027, 0.451], [8.155, 4.703, 5.18], [0.403, 10.39, 8.402], [2.426, 9.14, 7.149], [8.834, 6.311, 3.052], [4.794, 9.61, 0.63], [4.439, 10.284, 8.72], [1.138, 5.427, 2.451], [1.122, 1.129, 5.446], [7.019, 9.598, 10.131], [2.521, 4.259, 4.501], [2.189, 9.637, 4.393], [6.452, 1.876, 6.113], [7.398, 8.272, 5.358], [2.068, 6.257, 0.107], [2.04, 1.478, 2.423], [0.541, 5.947, 5.595], [8.916, 7.579, 9.954], [4.61, 9.071, 5.344], [9.255, 2.478, 6.7], [4.036, 4.2, 0.863], [3.966, 0.797, 5.887], [2.497, 8.954, 1.839], [7.076, 0.581, 2.189], [8.158, 0.057, 4.651], [10.349, 0.02, 3.012], [1.629, 3.624, 0.3], [4.476, 3.441, 9.068], [7.34, 2.614, 3.776], [5.837, 6.013, 4.261], [1.509, 6.39, 8.272], [9.265, 2.228, 2.058], [6.887, 4.099, 1.177], [4.481, 0.765, 3.185], [9.88, 10.516, 0.36], [4.566, 7.223, 10.246], [6.44, 5.205, 9.513], [6.436, 5.361, 6.925], [2.149, 0.618, 10.711], [4.873, 3.621, 3.863], [0.026, 8.027, 1.3], [4.553, 3.779, 6.584], [2.603, 1.635, 8.441], [8.423, 8.764, 2.175], [4.527, 1.539, 0.585], [10.362, 9.327, 5.374], [10.488, 3.782, 4.359], [3.78, 6.076, 2.417], [6.09, 8.065, 8.179], [0.859, 3.826, 7.392], [9.229, 8.203, 7.363], [9.204, 4.97, 8.18], [4.009, 6.064, 8.015], [2.203, 8.505, 9.844], [10.147, 2.615, 9.675], [5.806, 8.787, 3.087], [8.278, 10.617, 7.296]], "Y": [[8.081, 3.524, 9.989], [2.527, 5.051, 6.685], [3.654, 8.097, 3.483], [5.951, 10.705, 4.627], [9.081, 9.695, 9.193], [5.272, 7.274, 6.382], [7.841, 6.717, 8.248], [0.243, 1.669, 0.9], [5.733, 2.526, 2.128], [4.864, 1.643, 7.752], [8.797, 4.118, 2.974], [2.867, 2.046, 4.341], [0.429, 1.678, 7.528], [0.571, 7.916, 6.798], [0.321, 4.768, 9.513]]}}, "structure_relaxed_by_dft": {"cubic_cell_side_angstrom": 10.718, "positions_angstrom": {"Al": [[5.375, 8.973, 9.572], [8.668, 9.457, 5.95], [9.96, 9.541, 1.807], [2.47, 5.046, 1.356], [2.977, 6.891, 9.31], [4.074, 5.229, 3.964], [8.477, 1.092, 3.24], [0.587, 10.468, 4.482], [0.959, 5.032, 4.077], [3.172, 9.96, 5.812], [1.678, 7.91, 0.705], [7.835, 1.574, 7.159], [5.245, 4.751, 8.128]], "Hf": [[6.325, 3.823, 5.332], [9.796, 4.366, 6.241], [5.503, 5.687, 0.567], [2.374, 10.266, 8.898], [3.199, 2.593, 10.304], [7.223, 7.299, 3.626], [6.66, 9.518, 1.365], [3.351, 0.113, 1.561], [9.033, 6.85, 1.058]], "O": [[6.861, 6.981, 1.36], [7.039, 2.163, 8.625], [3.458, 6.527, 5.127], [9.471, 5.013, 0.457], [8.15, 4.713, 5.166], [0.401, 10.353, 8.382], [2.441, 9.13, 7.139], [8.843, 6.29, 3.047], [4.791, 9.598, 0.643], [4.438, 10.285, 8.725], [1.161, 5.47, 2.448], [1.115, 1.133, 5.45], [7.019, 9.567, 10.134], [2.519, 4.266, 4.482], [2.184, 9.649, 4.38], [6.436, 1.873, 6.106], [7.394, 8.25, 5.372], [2.076, 6.251, 0.097], [2.036, 1.506, 2.4], [0.536, 5.95, 5.592], [8.915, 7.563, 9.946], [4.602, 9.065, 5.33], [9.236, 2.486, 6.676], [4.023, 4.184, 0.844], [3.96, 0.802, 5.883], [2.494, 8.949, 1.834], [7.06, 0.54, 2.219], [8.15, 0.048, 4.666], [10.324, 0.033, 3.018], [1.613, 3.632, 0.297], [4.432, 3.45, 9.038], [7.343, 2.594, 3.781], [5.834, 5.974, 4.273], [1.51, 6.389, 8.264], [9.222, 2.21, 2.025], [6.869, 4.127, 1.208], [4.463, 0.751, 3.178], [9.883, 10.49, 0.364], [4.57, 7.222, 10.247], [6.416, 5.199, 9.524], [6.444, 5.356, 6.929], [2.142, 0.62, 10.697], [4.867, 3.604, 3.847], [0.034, 8.015, 1.307], [4.557, 3.805, 6.559], [2.585, 1.624, 8.431], [8.433, 8.745, 2.199], [4.529, 1.534, 0.569], [10.352, 9.316, 5.372], [10.487, 3.786, 4.343], [3.827, 6.063, 2.383], [6.074, 8.071, 8.167], [0.856, 3.825, 7.382], [9.21, 8.2, 7.355], [9.192, 4.969, 8.169], [4.006, 6.068, 8.014], [2.207, 8.499, 9.838], [10.129, 2.601, 9.643], [5.811, 8.74, 3.1], [8.279, 10.621, 7.301]], "Y": [[8.07, 3.538, 9.977], [2.528, 5.045, 6.675], [3.656, 8.094, 3.475], [5.946, 10.697, 4.621], [9.07, 9.679, 9.189], [5.266, 7.27, 6.369], [7.823, 6.715, 8.241], [0.232, 1.67, 0.886], [5.741, 2.496, 2.125], [4.849, 1.641, 7.748], [8.788, 4.101, 2.955], [2.855, 2.047, 4.327], [0.405, 1.674, 7.535], [0.57, 7.923, 6.812], [0.32, 4.77, 9.485]]}}, "run_times": ["melt and quench on the learned potential PET-MAD-S 1.6 (with VASP's single points, to correct its pressure), 6 runs (97 to 100 atoms): 5,057 to 8,276 s each on 4 vCPUs (AMD EPYC).", "r²SCAN+rVV10 relaxation in VASP, 6 runs (97 to 100 atoms): 332 to 543 s each on 16 vCPUs (AMD EPYC, Intel Xeon).", "r²SCAN response to a field in VASP, 4 runs (97 to 100 atoms): 880 to 1,687 s each on 16 vCPUs (AMD EPYC, Intel Xeon).", "r²SCAN+rVV10 force constants in VASP, 4 runs (97 to 100 atoms): 575 to 1,108 s each on 16 vCPUs (AMD EPYC, Intel Xeon).", "r²SCAN+rVV10 elastic constants in VASP, 5 runs (97 to 100 atoms): 850 to 1,670 s each on 16 vCPUs (AMD EPYC, Intel Xeon).", "HSE06 levels in VASP, 4 runs (97 to 100 atoms): 196 to 297 s each on 16 vCPUs (AMD EPYC).", "r²SCAN optical spectrum in VASP, 4 runs (97 to 100 atoms): 575 to 663 s each on 16 vCPUs (AMD EPYC, Intel Xeon).", "r²SCAN+rVV10 elastic constants in VASP, with no result: 1,003 s on 16 vCPUs (AMD EPYC)."]}